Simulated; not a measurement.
{"series": "Dopants on 0.463% of the Si sites of Si (2.3×10²⁰ cm⁻³)", "what_changes": "the dopant", "about": "These values are gathered from the members' own records, and the series may have further members that aren't given here. A pair of members is compared in the methods that have both. The methods disagree on it if two put it in opposite orders, each by more than any stated margin, and it's otherwise too close to tell if one is within that margin. Signs are counted likewise. A percentage is null where the mean size is within the margin. Agreement between methods doesn't show that they're right.", "quantities": [{"quantity": "free electrons for each dopant, with holes negative", "methods_and_checks": ["Plane-wave PAW calculations in VASP 6.6.1 (our patched build) of ordered supercells with the undoped lattice, on r²SCAN's structures (with rVV10 in a layered host), with no spin–orbit coupling. Our own script unfolds their bands onto the host's."], "members": [{"member": "B", "r²SCAN": -1.0, "TASK": -1.0, "LAK": -1.0}, {"member": "C", "r²SCAN": 0.0, "TASK": 0.0, "LAK": 0.0}, {"member": "N", "note": "It lowers its site's symmetry to the point group 3m. Another site or form lies close, and the other methods might prefer it. In r²SCAN, TASK and LAK it has a moment. In r²SCAN, TASK and LAK other states lie between the host's edges, so the cell's own gap is narrower.", "r²SCAN": 0.0, "TASK": 0.0, "LAK": 0.0}, {"member": "Al", "r²SCAN": -1.0, "TASK": -1.0, "LAK": -1.0}, {"member": "Ga", "r²SCAN": -1.0, "TASK": -1.0, "LAK": -1.0}, {"member": "Ge", "note": "Its relaxation hadn't settled.", "r²SCAN": 0.0, "TASK": 0.0, "LAK": 0.0}, {"member": "As", "r²SCAN": 1.0, "TASK": 1.0, "LAK": 1.0}, {"member": "In", "note": "In LAK it mixes so much with the band that its mass is rough.", "r²SCAN": -1.0, "TASK": -1.0, "LAK": -1.0}, {"member": "Sn", "r²SCAN": 0.0, "TASK": 0.0, "LAK": 0.0}, {"member": "Sb", "r²SCAN": 1.0, "TASK": 1.0, "LAK": 1.0}, {"member": "Te", "note": "In r²SCAN, TASK and LAK its carriers are neither clearly free nor clearly bound. In TASK and LAK a band edge isn't well defined."}, {"member": "Bi", "r²SCAN": 1.0, "TASK": 1.0, "LAK": 1.0}], "agreement": {"margin": 0.15, "all methods": {"on_each_member's_sign": {"agree": 7, "disagree": 0, "too_close_to_tell": 4}, "on_each_pair's_order": {"agree": 40, "disagree": 0, "too_close_to_tell": 15}}, "TASK against r²SCAN": {"on_each_member's_sign": {"agree": 7, "disagree": 0, "too_close_to_tell": 4}, "on_each_pair's_order": {"agree": 40, "disagree": 0, "too_close_to_tell": 15}, "mean_difference": 0.0, "mean_absolute_difference_as_percent_of_the_mean_size": 0.0, "mean_absolute_difference_in_changes_between_members_as_percent_of_their_mean_size": 0.0}, "LAK against r²SCAN": {"on_each_member's_sign": {"agree": 7, "disagree": 0, "too_close_to_tell": 4}, "on_each_pair's_order": {"agree": 40, "disagree": 0, "too_close_to_tell": 15}, "mean_difference": 0.0, "mean_absolute_difference_as_percent_of_the_mean_size": 0.0, "mean_absolute_difference_in_changes_between_members_as_percent_of_their_mean_size": 0.0}}}, {"quantity": "the change in the gap between the host's band edges, at the undoped lattice, in eV", "methods_and_checks": ["Plane-wave PAW calculations in VASP 6.6.1 (our patched build) of ordered supercells with the undoped lattice, on r²SCAN's structures (with rVV10 in a layered host), with no spin–orbit coupling. Our own script unfolds their bands onto the host's. None of these functionals has the carriers' dynamical screening, which narrows a real doped crystal's gap, and only the hybrid has part of their exchange. The gap's narrowing by carriers missed our check: for Si in β-Ga₂O₃ and Zn in GaAs, HSE06 gave only about 12% of that inferred from measurements, and the meta-GGAs about 5%. For 11 isovalent dopants in tetrahedral hosts and In₂O₃, HSE06's change of gap, with the lattice free, always had the measured sign, and a median error of 0.02 eV, or 18% (15 to 34% in the meta-GGAs). It missed our check on the differences between one host's dopants. The array's shape matters. For 147 dopants in two shapes of cell, scaled to one concentration, r²SCAN's change of gap differed by a median of 0.012 eV (28% of it), and for one in ten by over 0.04 eV, or more than its own size. The edges are the host's own, at Γ and at 0.83 of the way from Γ to X, and each is the mean of any states that the dopant splits, at one k-point of the cell. Its own states, a split-off one or another valley may lie further into the gap."], "members": [{"member": "B", "r²SCAN": -0.009, "TASK": -0.011, "LAK": -0.01}, {"member": "C", "r²SCAN": 0.003, "TASK": 0.003, "LAK": 0.002}, {"member": "N", "note": "It lowers its site's symmetry to the point group 3m. Another site or form lies close, and the other methods might prefer it. In r²SCAN, TASK and LAK it has a moment. In r²SCAN, TASK and LAK other states lie between the host's edges, so the cell's own gap is narrower.", "r²SCAN": 0.006, "TASK": 0.004, "LAK": 0.001}, {"member": "Al", "r²SCAN": -0.033, "TASK": -0.035, "LAK": -0.039}, {"member": "Ga", "r²SCAN": -0.035, "TASK": -0.038, "LAK": -0.042}, {"member": "Ge", "note": "Its relaxation hadn't settled.", "r²SCAN": -0.001, "TASK": -0.001, "LAK": -0.002}, {"member": "As", "r²SCAN": -0.01, "TASK": -0.014, "LAK": -0.012}, {"member": "In", "note": "In LAK it mixes so much with the band that its mass is rough.", "r²SCAN": -0.068, "TASK": -0.073, "LAK": -0.084}, {"member": "Sn", "r²SCAN": -0.01, "TASK": -0.011, "LAK": -0.012}, {"member": "Sb", "r²SCAN": -0.01, "TASK": -0.015, "LAK": -0.012}, {"member": "Te", "note": "In r²SCAN, TASK and LAK its carriers are neither clearly free nor clearly bound. In TASK and LAK a band edge isn't well defined.", "r²SCAN": -0.048}, {"member": "Bi", "r²SCAN": -0.02, "TASK": -0.029, "LAK": -0.026}], "agreement": {"margin": 0.01, "all methods": {"on_each_member's_sign": {"agree": 4, "disagree": 0, "too_close_to_tell": 7}, "on_each_pair's_order": {"agree": 36, "disagree": 0, "too_close_to_tell": 19}}, "TASK against r²SCAN": {"on_each_member's_sign": {"agree": 4, "disagree": 0, "too_close_to_tell": 7}, "on_each_pair's_order": {"agree": 36, "disagree": 0, "too_close_to_tell": 19}, "mean_difference": -0.003, "mean_absolute_difference_as_percent_of_the_mean_size": 16.1, "mean_absolute_difference_in_changes_between_members_as_percent_of_their_mean_size": 12.8}, "LAK against r²SCAN": {"on_each_member's_sign": {"agree": 4, "disagree": 0, "too_close_to_tell": 7}, "on_each_pair's_order": {"agree": 38, "disagree": 0, "too_close_to_tell": 17}, "mean_difference": -0.00445, "mean_absolute_difference_as_percent_of_the_mean_size": 23.9, "mean_absolute_difference_in_changes_between_members_as_percent_of_their_mean_size": 19.5}}}, {"quantity": "the change in the gap once the lattice is free, in eV", "methods_and_checks": ["Plane-wave PAW calculations in VASP 6.6.1 (our patched build) of ordered supercells with the undoped lattice, on r²SCAN's structures (with rVV10 in a layered host), with no spin–orbit coupling. Our own script unfolds their bands onto the host's. None of these functionals has the carriers' dynamical screening, which narrows a real doped crystal's gap, and only the hybrid has part of their exchange. The gap's narrowing by carriers missed our check: for Si in β-Ga₂O₃ and Zn in GaAs, HSE06 gave only about 12% of that inferred from measurements, and the meta-GGAs about 5%. For 11 isovalent dopants in tetrahedral hosts and In₂O₃, HSE06's change of gap, with the lattice free, always had the measured sign, and a median error of 0.02 eV, or 18% (15 to 34% in the meta-GGAs). It missed our check on the differences between one host's dopants. The array's shape matters. For 147 dopants in two shapes of cell, scaled to one concentration, r²SCAN's change of gap differed by a median of 0.012 eV (28% of it), and for one in ten by over 0.04 eV, or more than its own size. The edges are the host's own, at Γ and at 0.83 of the way from Γ to X, and each is the mean of any states that the dopant splits, at one k-point of the cell. Its own states, a split-off one or another valley may lie further into the gap. To that is added the undoped host's change of gap, in r²SCAN, under the strain that would free the doped cell."], "members": [{"member": "B", "r²SCAN": -0.016, "TASK": -0.018, "LAK": -0.017}, {"member": "C", "r²SCAN": -0.006, "TASK": -0.007, "LAK": -0.007}, {"member": "N", "note": "It lowers its site's symmetry to the point group 3m. Another site or form lies close, and the other methods might prefer it. In r²SCAN, TASK and LAK it has a moment. In r²SCAN, TASK and LAK other states lie between the host's edges, so the cell's own gap is narrower.", "r²SCAN": -0.001, "TASK": -0.003, "LAK": -0.006}, {"member": "Al", "r²SCAN": -0.031, "TASK": -0.033, "LAK": -0.037}, {"member": "Ga", "r²SCAN": -0.034, "TASK": -0.037, "LAK": -0.041}, {"member": "Ge", "note": "Its relaxation hadn't settled.", "r²SCAN": -0.001, "TASK": 0.0, "LAK": -0.001}, {"member": "As", "r²SCAN": -0.01, "TASK": -0.014, "LAK": -0.012}, {"member": "In", "note": "In LAK it mixes so much with the band that its mass is rough.", "r²SCAN": -0.063, "TASK": -0.068, "LAK": -0.079}, {"member": "Sn", "r²SCAN": -0.005, "TASK": -0.007, "LAK": -0.008}, {"member": "Sb", "r²SCAN": -0.007, "TASK": -0.011, "LAK": -0.009}, {"member": "Te", "note": "In r²SCAN, TASK and LAK its carriers are neither clearly free nor clearly bound. In TASK and LAK a band edge isn't well defined.", "r²SCAN": -0.044}, {"member": "Bi", "r²SCAN": -0.015, "TASK": -0.024, "LAK": -0.02}], "agreement": {"margin": 0.01, "all methods": {"on_each_member's_sign": {"agree": 5, "disagree": 0, "too_close_to_tell": 6}, "on_each_pair's_order": {"agree": 29, "disagree": 0, "too_close_to_tell": 26}}, "TASK against r²SCAN": {"on_each_member's_sign": {"agree": 5, "disagree": 0, "too_close_to_tell": 6}, "on_each_pair's_order": {"agree": 30, "disagree": 0, "too_close_to_tell": 25}, "mean_difference": -0.003, "mean_absolute_difference_as_percent_of_the_mean_size": 18.5, "mean_absolute_difference_in_changes_between_members_as_percent_of_their_mean_size": 14.1}, "LAK against r²SCAN": {"on_each_member's_sign": {"agree": 5, "disagree": 0, "too_close_to_tell": 6}, "on_each_pair's_order": {"agree": 30, "disagree": 0, "too_close_to_tell": 25}, "mean_difference": -0.00436, "mean_absolute_difference_as_percent_of_the_mean_size": 25.4, "mean_absolute_difference_in_changes_between_members_as_percent_of_their_mean_size": 23.4}}}, {"quantity": "the Fermi level's depth into the valence band, in eV", "methods_and_checks": ["Plane-wave PAW calculations in VASP 6.6.1 (our patched build) of ordered supercells with the undoped lattice, on r²SCAN's structures (with rVV10 in a layered host), with no spin–orbit coupling. Our own script unfolds their bands onto the host's. The rise of the absorption edge, or of the Fermi level over the valence edge, missed our check: for 10 donors in oxides and GaN, HSE06's was always above the measured one, by a median of 0.24 eV, or 82%, and the meta-GGAs' by 0.23 to 0.29 eV. It had the right order in 39 of the 41 pairs of one lab's samples that differ by over 0.05 eV. Between two shapes of cell, for 120 donors and acceptors in r²SCAN, the dopant's effect on the Fermi level differed by a median of 0.006 eV (2% of its depth), and for one in ten by over 0.04 eV (9%). Its effect on the mass differed by under 4% of the mass for nine in ten."], "members": [{"member": "B", "r²SCAN": 0.117, "TASK": 0.132, "LAK": 0.115}, {"member": "Al", "r²SCAN": 0.11, "TASK": 0.125, "LAK": 0.107}, {"member": "Ga", "r²SCAN": 0.111, "TASK": 0.126, "LAK": 0.108}, {"member": "In", "note": "In LAK it mixes so much with the band that its mass is rough.", "r²SCAN": 0.101, "TASK": 0.114, "LAK": 0.094}], "agreement": {"margin": 0.03, "all methods": {"on_each_member's_sign": {"agree": 4, "disagree": 0}, "on_each_pair's_order": {"agree": 0, "disagree": 0, "too_close_to_tell": 6}}, "TASK against r²SCAN": {"on_each_member's_sign": {"agree": 4, "disagree": 0}, "on_each_pair's_order": {"agree": 0, "disagree": 0, "too_close_to_tell": 6}, "mean_difference": 0.0145, "mean_absolute_difference_as_percent_of_the_mean_size": 13.2, "mean_absolute_difference_in_changes_between_members_as_percent_of_their_mean_size": null}, "LAK against r²SCAN": {"on_each_member's_sign": {"agree": 4, "disagree": 0}, "on_each_pair's_order": {"agree": 0, "disagree": 0, "too_close_to_tell": 6}, "mean_difference": -0.00375, "mean_absolute_difference_as_percent_of_the_mean_size": 3.4, "mean_absolute_difference_in_changes_between_members_as_percent_of_their_mean_size": null}}}, {"quantity": "the holes' optical mass, in free electron masses", "methods_and_checks": ["Plane-wave PAW calculations in VASP 6.6.1 (our patched build) of ordered supercells with the undoped lattice, on r²SCAN's structures (with rVV10 in a layered host), with no spin–orbit coupling. Our own script unfolds their bands onto the host's. The masses missed our check against measured plasma energies: for 10 pairs of host and dopant, HSE06's median error was 32%, and the meta-GGAs' 19 to 34%. In HSE06, Mo in In₂O₃ got no mass, and counts as a miss. P in Ge was within 1%, Sn in In₂O₃ about 10% too light, C in GaAs 45% too heavy, and Nb in SrTiO₃ 65% too light. Two labs' masses for Al in ZnO themselves differ by a factor of 1.8. Between two shapes of cell, for 120 donors and acceptors in r²SCAN, the dopant's effect on the Fermi level differed by a median of 0.006 eV (2% of its depth), and for one in ten by over 0.04 eV (9%). Its effect on the mass differed by under 4% of the mass for nine in ten."], "members": [{"member": "B", "r²SCAN": 0.325, "TASK": 0.297, "LAK": 0.342}, {"member": "Al", "r²SCAN": 0.335, "TASK": 0.306, "LAK": 0.356}, {"member": "Ga", "r²SCAN": 0.332, "TASK": 0.304, "LAK": 0.354}, {"member": "In", "note": "In LAK it mixes so much with the band that its mass is rough.", "r²SCAN": 0.358, "TASK": 0.327, "LAK": 0.394}], "agreement": {"margin": 0.03, "all methods": {"on_each_member's_sign": {"agree": 4, "disagree": 0}, "on_each_pair's_order": {"agree": 0, "disagree": 0, "too_close_to_tell": 6}}, "TASK against r²SCAN": {"on_each_member's_sign": {"agree": 4, "disagree": 0}, "on_each_pair's_order": {"agree": 0, "disagree": 0, "too_close_to_tell": 6}, "mean_difference": -0.029, "mean_absolute_difference_as_percent_of_the_mean_size": 8.6, "mean_absolute_difference_in_changes_between_members_as_percent_of_their_mean_size": null}, "LAK against r²SCAN": {"on_each_member's_sign": {"agree": 4, "disagree": 0}, "on_each_pair's_order": {"agree": 1, "disagree": 0, "too_close_to_tell": 5}, "mean_difference": 0.024, "mean_absolute_difference_as_percent_of_the_mean_size": 7.1, "mean_absolute_difference_in_changes_between_members_as_percent_of_their_mean_size": null}}}, {"quantity": "the holes' optical mass over that of the undoped host's rigid bands with as many, less one, in %", "methods_and_checks": ["Plane-wave PAW calculations in VASP 6.6.1 (our patched build) of ordered supercells with the undoped lattice, on r²SCAN's structures (with rVV10 in a layered host), with no spin–orbit coupling. Our own script unfolds their bands onto the host's. Between two shapes of cell, for 120 donors and acceptors in r²SCAN, the dopant's effect on the Fermi level differed by a median of 0.006 eV (2% of its depth), and for one in ten by over 0.04 eV (9%). Its effect on the mass differed by under 4% of the mass for nine in ten."], "members": [{"member": "B", "r²SCAN": 1.0, "TASK": 1.0, "LAK": 1.0}, {"member": "Al", "r²SCAN": 4.0, "TASK": 3.0, "LAK": 5.0}, {"member": "Ga", "r²SCAN": 3.0, "TASK": 3.0, "LAK": 4.0}, {"member": "In", "note": "In LAK it mixes so much with the band that its mass is rough.", "r²SCAN": 11.0, "TASK": 10.0, "LAK": 16.0}], "agreement": {"margin": 8.0, "all methods": {"on_each_member's_sign": {"agree": 1, "disagree": 0, "too_close_to_tell": 3}, "on_each_pair's_order": {"agree": 1, "disagree": 0, "too_close_to_tell": 5}}, "TASK against r²SCAN": {"on_each_member's_sign": {"agree": 1, "disagree": 0, "too_close_to_tell": 3}, "on_each_pair's_order": {"agree": 1, "disagree": 0, "too_close_to_tell": 5}, "mean_difference": -0.5, "mean_absolute_difference_as_percent_of_the_mean_size": null, "mean_absolute_difference_in_changes_between_members_as_percent_of_their_mean_size": null}, "LAK against r²SCAN": {"on_each_member's_sign": {"agree": 1, "disagree": 0, "too_close_to_tell": 3}, "on_each_pair's_order": {"agree": 1, "disagree": 0, "too_close_to_tell": 5}, "mean_difference": 1.75, "mean_absolute_difference_as_percent_of_the_mean_size": null, "mean_absolute_difference_in_changes_between_members_as_percent_of_their_mean_size": null}}}, {"quantity": "the lattice's mean linear strain over the dopants' density, in Å³", "methods_and_checks": ["r²SCAN in VASP 6.6.1 (our patched build): the stress of an ordered supercell, relaxed at the undoped lattice, over the host's stiffness. Against measured lattices, for 17 dopants in Si, Ge, diamond, GaAs, GaSb and two oxides, the median error in the strain over the dopants' density was 0.25 Å³, or 9%, with every sign right, which passed our check. In those oxides, Nb's in SrTiO₃ was 1% too large, and Sn's in In₂O₃ 37% too small. It has no layered host."], "members": [{"member": "B", "r²SCAN": -6.04}, {"member": "C", "r²SCAN": -8.29}, {"member": "N", "note": "It lowers its site's symmetry to the point group 3m. Another site or form lies close, and the other methods might prefer it. In r²SCAN, TASK and LAK it has a moment. In r²SCAN, TASK and LAK other states lie between the host's edges, so the cell's own gap is narrower.", "r²SCAN": -6.13}, {"member": "Al", "r²SCAN": 1.77}, {"member": "Ga", "r²SCAN": 0.89}, {"member": "Ge", "note": "Its relaxation hadn't settled.", "r²SCAN": 0.76}, {"member": "As", "r²SCAN": -0.09}, {"member": "In", "note": "In LAK it mixes so much with the band that its mass is rough.", "r²SCAN": 3.85}, {"member": "Sn", "r²SCAN": 3.95}, {"member": "Sb", "r²SCAN": 3.11}, {"member": "Te", "note": "In r²SCAN, TASK and LAK its carriers are neither clearly free nor clearly bound. In TASK and LAK a band edge isn't well defined.", "r²SCAN": 3.39}, {"member": "Bi", "r²SCAN": 4.43}]}, {"quantity": "the scattering potential for holes, in eV Å³", "methods_and_checks": ["Plane-wave PAW calculations in VASP 6.6.1 (our patched build) of ordered supercells with the undoped lattice, on r²SCAN's structures (with rVV10 in a layered host), with no spin–orbit coupling. Our own script unfolds their bands onto the host's. The array folds host states near the valence edge onto each other, and the dopant's self-consistent potential mixes them. The scattering potential is the root-mean-square matrix element between those that first become nearly level, about 0.12 eV from the edge and 0.39 Å⁻¹ apart, times the cell's volume. Where a second band is nearly level at the same wavevector, the mean includes the element with it too, which may be zero by symmetry. In the Born approximation the rate of scattering between them goes as its square. It isn't a mobility, and says nothing of scattering between other states. It's left out where the dopant mixes them strongly with further levels. It hasn't been checked against measurements."], "members": [{"member": "B", "r²SCAN": 43.0, "TASK": 49.0, "LAK": 47.0}, {"member": "Al", "r²SCAN": 110.0, "TASK": 120.0, "LAK": 120.0}, {"member": "Ga", "r²SCAN": 110.0, "TASK": 120.0, "LAK": 130.0}, {"member": "In", "note": "In LAK it mixes so much with the band that its mass is rough.", "r²SCAN": 180.0, "TASK": 200.0, "LAK": 210.0}], "agreement": {"margin": 10.0, "all methods": {"on_each_member's_sign": {"agree": 4, "disagree": 0}, "on_each_pair's_order": {"agree": 5, "disagree": 0, "too_close_to_tell": 1}}, "TASK against r²SCAN": {"on_each_member's_sign": {"agree": 4, "disagree": 0}, "on_each_pair's_order": {"agree": 5, "disagree": 0, "too_close_to_tell": 1}, "mean_difference": 11.5, "mean_absolute_difference_as_percent_of_the_mean_size": 10.4, "mean_absolute_difference_in_changes_between_members_as_percent_of_their_mean_size": 10.2}, "LAK against r²SCAN": {"on_each_member's_sign": {"agree": 4, "disagree": 0}, "on_each_pair's_order": {"agree": 5, "disagree": 0, "too_close_to_tell": 1}, "mean_difference": 16.0, "mean_absolute_difference_as_percent_of_the_mean_size": 14.4, "mean_absolute_difference_in_changes_between_members_as_percent_of_their_mean_size": 21.4}}}, {"quantity": "the gap between the cell's own filled and empty bands, at the undoped lattice, in eV", "methods_and_checks": ["Plane-wave PAW calculations in VASP 6.6.1 (our patched build) of ordered supercells with the undoped lattice, on r²SCAN's structures (with rVV10 in a layered host), with no spin–orbit coupling. Our own script unfolds their bands onto the host's. It's over the k-points that were run, and counts the dopant's own bands. It's negative where they overlap, and isn't given where the carriers are clearly free or a band is partly filled."], "members": [{"member": "C", "r²SCAN": 0.774, "TASK": 1.018, "LAK": 1.131}, {"member": "N", "note": "It lowers its site's symmetry to the point group 3m. Another site or form lies close, and the other methods might prefer it. In r²SCAN, TASK and LAK it has a moment. In r²SCAN, TASK and LAK other states lie between the host's edges, so the cell's own gap is narrower.", "r²SCAN": 0.578, "TASK": 0.791, "LAK": 0.919}, {"member": "Ge", "note": "Its relaxation hadn't settled.", "r²SCAN": 0.775, "TASK": 1.02, "LAK": 1.132}, {"member": "In", "note": "In LAK it mixes so much with the band that its mass is rough."}, {"member": "Sn", "r²SCAN": 0.768, "TASK": 1.01, "LAK": 1.123}, {"member": "Te", "note": "In r²SCAN, TASK and LAK its carriers are neither clearly free nor clearly bound. In TASK and LAK a band edge isn't well defined."}], "agreement": {"margin": 0.01, "all methods": {"on_each_member's_sign": {"agree": 4, "disagree": 0}, "on_each_pair's_order": {"agree": 3, "disagree": 0, "too_close_to_tell": 3}}, "TASK against r²SCAN": {"on_each_member's_sign": {"agree": 4, "disagree": 0}, "on_each_pair's_order": {"agree": 3, "disagree": 0, "too_close_to_tell": 3}, "mean_difference": 0.236, "mean_absolute_difference_as_percent_of_the_mean_size": 32.6, "mean_absolute_difference_in_changes_between_members_as_percent_of_their_mean_size": 16.4}, "LAK against r²SCAN": {"on_each_member's_sign": {"agree": 4, "disagree": 0}, "on_each_pair's_order": {"agree": 3, "disagree": 0, "too_close_to_tell": 3}, "mean_difference": 0.352, "mean_absolute_difference_as_percent_of_the_mean_size": 48.7, "mean_absolute_difference_in_changes_between_members_as_percent_of_their_mean_size": 8.4}}}, {"quantity": "the scattering potential for electrons, in eV Å³", "methods_and_checks": ["Plane-wave PAW calculations in VASP 6.6.1 (our patched build) of ordered supercells with the undoped lattice, on r²SCAN's structures (with rVV10 in a layered host), with no spin–orbit coupling. Our own script unfolds their bands onto the host's. The array folds host states near the conduction edge onto each other, and the dopant's self-consistent potential mixes them. The scattering potential is the root-mean-square matrix element between those that first become nearly level, about 0.00 eV from the edge and 0.39 Å⁻¹ apart, times the cell's volume. Where a second band is nearly level at the same wavevector, the mean includes the element with it too, which may be zero by symmetry. In the Born approximation the rate of scattering between them goes as its square. It isn't a mobility, and says nothing of scattering between other states. It's left out where the dopant mixes them strongly with further levels. It hasn't been checked against measurements."], "members": [{"member": "C", "r²SCAN": 32.0, "TASK": 42.0, "LAK": 32.0}, {"member": "Ge", "note": "Its relaxation hadn't settled.", "r²SCAN": 11.0, "TASK": 15.0, "LAK": 11.0}, {"member": "As", "r²SCAN": 43.0, "TASK": 58.0, "LAK": 48.0}, {"member": "Sn", "r²SCAN": 7.0, "TASK": 12.0, "LAK": 7.0}, {"member": "Sb", "r²SCAN": 16.0, "TASK": 28.0, "LAK": 17.0}, {"member": "Te", "note": "In r²SCAN, TASK and LAK its carriers are neither clearly free nor clearly bound. In TASK and LAK a band edge isn't well defined.", "r²SCAN": 120.0}, {"member": "Bi", "r²SCAN": 74.0, "TASK": 110.0, "LAK": 95.0}], "agreement": {"margin": 10.0, "all methods": {"on_each_member's_sign": {"agree": 5, "disagree": 0, "too_close_to_tell": 1}, "on_each_pair's_order": {"agree": 12, "disagree": 0, "too_close_to_tell": 3}}, "TASK against r²SCAN": {"on_each_member's_sign": {"agree": 5, "disagree": 0, "too_close_to_tell": 1}, "on_each_pair's_order": {"agree": 12, "disagree": 0, "too_close_to_tell": 3}, "mean_difference": 13.7, "mean_absolute_difference_as_percent_of_the_mean_size": 44.8, "mean_absolute_difference_in_changes_between_members_as_percent_of_their_mean_size": 43.0}, "LAK against r²SCAN": {"on_each_member's_sign": {"agree": 5, "disagree": 0, "too_close_to_tell": 1}, "on_each_pair's_order": {"agree": 12, "disagree": 0, "too_close_to_tell": 3}, "mean_difference": 4.5, "mean_absolute_difference_as_percent_of_the_mean_size": 14.8, "mean_absolute_difference_in_changes_between_members_as_percent_of_their_mean_size": 27.1}}}, {"quantity": "the Fermi level's depth into the conduction band, in eV", "methods_and_checks": ["Plane-wave PAW calculations in VASP 6.6.1 (our patched build) of ordered supercells with the undoped lattice, on r²SCAN's structures (with rVV10 in a layered host), with no spin–orbit coupling. Our own script unfolds their bands onto the host's. The rise of the absorption edge, or of the Fermi level over the valence edge, missed our check: for 10 donors in oxides and GaN, HSE06's was always above the measured one, by a median of 0.24 eV, or 82%, and the meta-GGAs' by 0.23 to 0.29 eV. It had the right order in 39 of the 41 pairs of one lab's samples that differ by over 0.05 eV. Between two shapes of cell, for 120 donors and acceptors in r²SCAN, the dopant's effect on the Fermi level differed by a median of 0.006 eV (2% of its depth), and for one in ten by over 0.04 eV (9%). Its effect on the mass differed by under 4% of the mass for nine in ten."], "members": [{"member": "As", "r²SCAN": 0.12, "TASK": 0.124, "LAK": 0.116}, {"member": "Sb", "r²SCAN": 0.119, "TASK": 0.122, "LAK": 0.114}, {"member": "Bi", "r²SCAN": 0.121, "TASK": 0.127, "LAK": 0.119}], "agreement": {"margin": 0.03, "all methods": {"on_each_member's_sign": {"agree": 3, "disagree": 0}, "on_each_pair's_order": {"agree": 0, "disagree": 0, "too_close_to_tell": 3}}, "TASK against r²SCAN": {"on_each_member's_sign": {"agree": 3, "disagree": 0}, "on_each_pair's_order": {"agree": 0, "disagree": 0, "too_close_to_tell": 3}, "mean_difference": 0.00433, "mean_absolute_difference_as_percent_of_the_mean_size": 3.6, "mean_absolute_difference_in_changes_between_members_as_percent_of_their_mean_size": null}, "LAK against r²SCAN": {"on_each_member's_sign": {"agree": 3, "disagree": 0}, "on_each_pair's_order": {"agree": 0, "disagree": 0, "too_close_to_tell": 3}, "mean_difference": -0.00367, "mean_absolute_difference_as_percent_of_the_mean_size": 3.1, "mean_absolute_difference_in_changes_between_members_as_percent_of_their_mean_size": null}}}, {"quantity": "the electrons' optical mass, in free electron masses", "methods_and_checks": ["Plane-wave PAW calculations in VASP 6.6.1 (our patched build) of ordered supercells with the undoped lattice, on r²SCAN's structures (with rVV10 in a layered host), with no spin–orbit coupling. Our own script unfolds their bands onto the host's. The masses missed our check against measured plasma energies: for 10 pairs of host and dopant, HSE06's median error was 32%, and the meta-GGAs' 19 to 34%. In HSE06, Mo in In₂O₃ got no mass, and counts as a miss. P in Ge was within 1%, Sn in In₂O₃ about 10% too light, C in GaAs 45% too heavy, and Nb in SrTiO₃ 65% too light. Two labs' masses for Al in ZnO themselves differ by a factor of 1.8. Between two shapes of cell, for 120 donors and acceptors in r²SCAN, the dopant's effect on the Fermi level differed by a median of 0.006 eV (2% of its depth), and for one in ten by over 0.04 eV (9%). Its effect on the mass differed by under 4% of the mass for nine in ten."], "members": [{"member": "As", "r²SCAN": 0.313, "TASK": 0.306, "LAK": 0.331}, {"member": "Sb", "r²SCAN": 0.308, "TASK": 0.299, "LAK": 0.323}, {"member": "Bi", "r²SCAN": 0.321, "TASK": 0.315, "LAK": 0.338}], "agreement": {"margin": 0.03, "all methods": {"on_each_member's_sign": {"agree": 3, "disagree": 0}, "on_each_pair's_order": {"agree": 0, "disagree": 0, "too_close_to_tell": 3}}, "TASK against r²SCAN": {"on_each_member's_sign": {"agree": 3, "disagree": 0}, "on_each_pair's_order": {"agree": 0, "disagree": 0, "too_close_to_tell": 3}, "mean_difference": -0.00733, "mean_absolute_difference_as_percent_of_the_mean_size": 2.3, "mean_absolute_difference_in_changes_between_members_as_percent_of_their_mean_size": null}, "LAK against r²SCAN": {"on_each_member's_sign": {"agree": 3, "disagree": 0}, "on_each_pair's_order": {"agree": 0, "disagree": 0, "too_close_to_tell": 3}, "mean_difference": 0.0167, "mean_absolute_difference_as_percent_of_the_mean_size": 5.3, "mean_absolute_difference_in_changes_between_members_as_percent_of_their_mean_size": null}}}, {"quantity": "the electrons' optical mass over that of the undoped host's rigid bands with as many, less one, in %", "methods_and_checks": ["Plane-wave PAW calculations in VASP 6.6.1 (our patched build) of ordered supercells with the undoped lattice, on r²SCAN's structures (with rVV10 in a layered host), with no spin–orbit coupling. Our own script unfolds their bands onto the host's. Between two shapes of cell, for 120 donors and acceptors in r²SCAN, the dopant's effect on the Fermi level differed by a median of 0.006 eV (2% of its depth), and for one in ten by over 0.04 eV (9%). Its effect on the mass differed by under 4% of the mass for nine in ten."], "members": [{"member": "As", "r²SCAN": 3.0, "TASK": 5.0, "LAK": 5.0}, {"member": "Sb", "r²SCAN": 2.0, "TASK": 3.0, "LAK": 3.0}, {"member": "Bi", "r²SCAN": 6.0, "TASK": 8.0, "LAK": 8.0}], "agreement": {"margin": 8.0, "all methods": {"on_each_member's_sign": {"agree": 0, "disagree": 0, "too_close_to_tell": 3}, "on_each_pair's_order": {"agree": 0, "disagree": 0, "too_close_to_tell": 3}}, "TASK against r²SCAN": {"on_each_member's_sign": {"agree": 0, "disagree": 0, "too_close_to_tell": 3}, "on_each_pair's_order": {"agree": 0, "disagree": 0, "too_close_to_tell": 3}, "mean_difference": 1.67, "mean_absolute_difference_as_percent_of_the_mean_size": null, "mean_absolute_difference_in_changes_between_members_as_percent_of_their_mean_size": null}, "LAK against r²SCAN": {"on_each_member's_sign": {"agree": 0, "disagree": 0, "too_close_to_tell": 3}, "on_each_pair's_order": {"agree": 0, "disagree": 0, "too_close_to_tell": 3}, "mean_difference": 1.67, "mean_absolute_difference_as_percent_of_the_mean_size": null, "mean_absolute_difference_in_changes_between_members_as_percent_of_their_mean_size": null}}}]}